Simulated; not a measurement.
{"formula": "Ti2Cu2GeSiAs2", "space_group": "P-4m2", "property": "optical response and colour of a metal", "method": {"name": "r²SCAN", "program": "dft", "known_error": "In our tests on 21 metals, its reflectance near 633 nm missed the measured one by 4 percentage points in the median, but by 19 to 28 in copper, TiN and AuAl₂, and in an earlier test by 38 in VN."}, "notes": ["The spectrum is that of independent particles, without local fields or spin–orbit coupling. The free electrons' damping isn't calculated, but taken as 0.1 eV. The transitions between bands are smeared by 0.1 eV, and their lifetimes, which would smooth peaks and dips, are left out.", "A reflectance is a flat surface's at normal incidence, and the colour is that of its mirror reflection in daylight. They and ε are means over polarisations. The film is free-standing and has that mean ε, and the sunlight is AM1.5G. The sphere is far smaller than the wavelength, and a value for a range is a mean over photon energy.", "r²SCAN puts the filled d bands of Cu too high, so any transitions from them begin too low, in a true metal by some tenths of an eV.", "The lowest plasmon is taken as the first energy at which ε₁ rises through zero with an ε₂ under 2, or under 5 if that zero is sharp. The strongest peak of energy loss can lie far higher. Over 8 eV ε₁ often grazes zero, so the plasmon can be many eV wide, and another zero could have counted. Its energy hasn't been tested against measurement."], "values": {"unscreened_plasma_energy_of_free_electrons_eV": 3.01, "least_unscreened_plasma_energy_over_polarisations_eV": 1.97, "polarisation_of_plasmon_and_onset": "across c", "lowest_plasmon_eV": 18.74, "interband_onset_eV": null, "reflectance_percent": {"450 nm": 50, "550 nm": 49, "633 nm": 48, "650 nm": 49}, "permittivity_at_633_nm": {"ε1": 6.4, "ε2": 19}, "interband_ε2": {"0.5 eV": 39, "0.75 eV": 32, "1 eV": 28, "1.25 eV": 29, "1.5 eV": 28, "2 eV": 19, "3 eV": 18, "5 eV": 12}, "colour_CIELAB": {"L*": 75, "a*": 0, "b*": -1, "C*": 1}, "sunlight_absorbed_by_an_opaque_piece_percent": 47, "daylight_through_a_10_nm_film_percent": 23, "width_of_hyperbolic_range_eV": 0.0, "absorption_of_a_small_sphere_in_water_um2_per_um3": {"400 to 700 nm": 11, "700 to 1350 nm": 4.4}, "mean_interband_ε2_from_800_to_2500_nm": 31}, "structure": {"cell": {"a": 3.566, "c": 9.344}, "sites": [["Ti", "2g", 0, 0.5, 0.282], ["Cu", "1a", 0, 0, 0], ["Cu", "1b", 0.5, 0.5, 0], ["Ge", "1c", 0.5, 0.5, 0.5], ["Si", "1d", 0, 0, 0.5], ["As", "2g", 0, 0.5, 0.8129]], "relaxed_in": "r²SCAN", "starting_structure": "a calculated one from the Open Quantum Materials Database"}, "ground_state": {"method": "r²SCAN", "program": "dft", "energy_above_hull_meV_per_atom": 75, "magnetic_order": "none"}, "notes_on_the_results": {"notes": ["The free electrons' plasma energy is 3.01 eV (3.4 across c and 2.0 along c). The plasmon is given for light polarised across c, where the crystal conducts best. That polarisation's ε₁ first rises through zero at 0.51 eV, but with an ε₂ of 60 that is too damped to count as a plasmon. The lowest zero that is sharp, or has little loss, is the plasmon at 18.74 eV.", "Up to 8 eV, the mean ε₂ of the transitions between bands has a local peak of 40 at 0.6 eV. For light polarised across c, the ε₂ of the transitions between bands is already over 1 at 0.3 eV, the lowest energy that is looked at, so no onset is given. A clear window, in which it stays under 1 just above the plasmon, is looked for only where the plasmon lies under 5 eV.", "At 633 nm, depending on the polarisation, it reflects 46% across c and 54% along c, a contrast of 8 points.", "The absorption of a small sphere of it in water has no strong, clear peak between 0.5 and 5 eV, but rises to 43 μm² per μm³ by 5 eV. The sphere's plasmon needs ε₁ near −3.5 and a small ε₂.", "From 0.3 eV, the lowest energy that is looked at, to 0.50 eV, ε₁ is negative for one polarisation and positive for another, and that is the widest of several such stretches. But to count as hyperbolic it has to be larger in size than ε₂ in both, and no such range is 0.05 eV wide. Within that stretch it comes nearest at 0.32 eV, where ε is −35 + 70i across c and 11 + 19i along c."]}, "run_times": {"this_property": ["r²SCAN single point with independent-particle optics (8 atoms, 486 k-points, 103 bands, k·p interpolation between the k-points): 45 s on 4 vCPUs (AMD EPYC)."]}}